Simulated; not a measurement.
{"material": "amorphous Ta₀.₇La₀.₃O₂.₂ on Si", "family": "amorphous insulators on silicon, germanium and other cubic channels", "design": {"channel": "Si", "host": "Ta", "guest": "La", "share": 0.3, "nitrogen": 0}, "what": "one cell of amorphous Ta₀.₇La₀.₃O₂.₂", "formula": "La9Ta21O66", "method": "Quenched from the melt with the learned potential PET-MAD, which also gave the vibrations, and relaxed with its cell in r²SCAN (our DFT code). The gap with vibrations is from one snapshot, so its difference from the gap at rest is noisy. A gap is at Γ. It passes over one filled level for every 20 anions, and up to as many empty ones that are spread over fewer than ten atoms. The optical permittivity is from r²SCAN in VASP.", "check_against_measurements": {"summary": "This method failed its check, against internal photoemission from one group on 12 channels and photoemission from seven groups on silicon. Between channels, a change in the insulator's conduction edge over the channel's valence edge was 0.68 eV off (root mean square), where 0.5 was allowed and predicting no change gives 0.70. A change of insulator was 0.69 eV off for electrons, against 0.64, and 0.87 for holes, against 0.92. Without silica, both were about twice as far off as predicting no change. Against internal photoemission, the conduction edges of insulators other than silica lay 0.5 eV too low on silicon, on average, and 0.5 eV too high on germanium. Barriers for holes were 0.7 eV too high on average, and Al₂O₃'s and HfO₂'s on silicon 0.9 to 2.3 eV too high. Nine of the alloy channels weren't compared, SiGe among them. The channel's gap, which the barrier for electrons subtracts, is unchecked, as are the density, the permittivity and the bonds.", "properties": {}}, "caveats": ["By our own rule, a cell is partly crystallised if its cations' strongest Bragg peak is over half a perfect crystal's. Glassy ones have 0.15 to 0.4 of it, and some lie between.", "The hybrid's gaps of these glasses can miss those of real films by about 2 eV either way. Silica's is 9.9 eV against a measured 8.9 (Afanas'ev and Stesmans, 2000)."], "quench_ps": 13.8, "partly_crystallised": false, "density_g_cm3": 7.472, "optical_permittivity_zz": 4.165, "gap_ev": {"r2scan": 4.017, "hse06": 5.103, "dielectric_dependent_pbe0": 5.778, "dielectric_dependent_pbe0_with_vibrations": 5.411}, "cations": {"La": {"anions_around": 7.889, "median_bond_angstrom": 2.524}, "Ta": {"anions_around": 5.81, "median_bond_angstrom": 1.973}}, "largest_force_left_ev_angstrom": 0.029, "structure_from_learned_potential": {"lattice_angstrom": [[11.112, 0.0, 0.0], [0.0, 11.112, 0.0], [0.0, 0.0, 11.112]], "sites_fractional": [["O", 0.9685, 0.816, 0.2133], ["La", 0.9552, 0.2335, 0.4315], ["O", 0.7849, 0.4453, 0.1061], ["O", 0.2074, 0.9071, 0.7868], ["Ta", 0.2861, 0.2817, 0.5523], ["O", 0.2875, 0.9327, 0.2144], ["O", 0.7136, 0.3424, 0.7348], ["Ta", 0.9431, 0.7013, 0.6977], ["O", 0.9381, 0.541, 0.72], ["O", 0.9993, 0.5851, 0.1892], ["O", 0.7112, 0.1352, 0.463], ["O", 0.7855, 0.7463, 0.7541], ["O", 0.271, 0.398, 0.976], ["O", 0.6604, 0.9459, 0.1087], ["La", 0.8919, 0.709, 0.0243], ["Ta", 0.6497, 0.8421, 0.7149], ["O", 0.0949, 0.0943, 0.2537], ["O", 0.1162, 0.2444, 0.0782], ["Ta", 0.1684, 0.516, 0.9176], ["O", 0.9838, 0.0225, 0.4623], ["O", 0.4013, 0.8705, 0.9759], ["O", 0.1778, 0.2495, 0.412], ["Ta", 0.0782, 0.6964, 0.2931], ["Ta", 0.0472, 0.9303, 0.8598], ["Ta", 0.0022, 0.971, 0.3026], ["O", 0.5317, 0.967, 0.3393], ["O", 0.008, 0.3482, 0.2572], ["O", 0.4808, 0.8693, 0.7161], ["O", 0.1105, 0.8455, 0.3822], ["O", 0.8007, 0.3724, 0.3648], ["O", 0.8878, 0.9379, 0.9567], ["O", 0.0967, 0.3549, 0.835], ["Ta", 0.3897, 0.8842, 0.3476], ["La", 0.1468, 0.937, 0.5791], ["O", 0.1654, 0.4108, 0.5858], ["Ta", 0.8807, 0.4589, 0.2402], ["O", 0.6372, 0.8515, 0.8925], ["O", 0.6836, 0.689, 0.101], ["Ta", 0.487, 0.604, 0.5409], ["O", 0.0106, 0.5244, 0.9707], ["O", 0.4203, 0.257, 0.4605], ["O", 0.1166, 0.5924, 0.4206], ["O", 0.5628, 0.2052, 0.6722], ["O", 0.3328, 0.1682, 0.9184], ["Ta", 0.7359, 0.7066, 0.4247], ["O", 0.0802, 0.1028, 0.8724], ["O", 0.7307, 0.8579, 0.3603], ["O", 0.863, 0.7159, 0.533], ["Ta", 0.6262, 0.5274, 0.0144], ["Ta", 0.6875, 0.0417, 0.3221], ["Ta", 0.1761, 0.2345, 0.9264], ["O", 0.6188, 0.7346, 0.5706], ["O", 0.4157, 0.7265, 0.4017], ["O", 0.0137, 0.745, 0.8572], ["O", 0.8502, 0.0471, 0.2649], ["La", 0.3943, 0.5684, 0.2475], ["Ta", 0.1949, 0.2721, 0.2366], ["O", 0.2494, 0.1412, 0.6349], ["La", 0.4947, 0.2351, 0.0576], ["O", 0.2141, 0.5645, 0.7606], ["Ta", 0.742, 0.0495, 0.9685], ["La", 0.8808, 0.385, 0.8597], ["O", 0.3406, 0.2067, 0.1947], ["O", 0.5735, 0.4429, 0.5612], ["Ta", 0.5423, 0.3886, 0.7256], ["La", 0.4187, 0.068, 0.7581], ["O", 0.3533, 0.5071, 0.4765], ["La", 0.3613, 0.7222, 0.8104], ["Ta", 0.7369, 0.1702, 0.6677], ["Ta", 0.571, 0.8102, 0.0512], ["O", 0.8001, 0.128, 0.8168], ["O", 0.5006, 0.5683, 0.718], ["O", 0.1339, 0.8857, 0.0212], ["O", 0.2452, 0.4295, 0.2353], ["Ta", 0.2738, 0.8252, 0.0822], ["O", 0.6975, 0.9892, 0.6605], ["O", 0.3308, 0.9548, 0.481], ["Ta", 0.2024, 0.5751, 0.5749], ["O", 0.7782, 0.1815, 0.048], ["O", 0.4511, 0.7739, 0.1733], ["O", 0.8808, 0.2376, 0.6186], ["O", 0.8221, 0.609, 0.3181], ["La", 0.5944, 0.3337, 0.3776], ["O", 0.5458, 0.442, 0.1534], ["O", 0.9762, 0.9135, 0.7088], ["O", 0.5944, 0.5908, 0.3951], ["O", 0.5546, 0.4036, 0.9063], ["O", 0.0989, 0.7136, 0.6144], ["O", 0.2461, 0.6608, 0.988], ["O", 0.6173, 0.1692, 0.2395], ["O", 0.3809, 0.3397, 0.6991], ["O", 0.5792, 0.0944, 0.9203], ["O", 0.7553, 0.5541, 0.9111], ["O", 0.5086, 0.6446, 0.971], ["O", 0.2238, 0.704, 0.2121], ["O", 0.3364, 0.6867, 0.6034]]}, "structure_after_r2scan": {"lattice_angstrom": [[11.408, -0.113, -0.565], [-0.113, 10.272, -0.088], [-0.565, -0.088, 11.611]], "sites_fractional": [["O", 0.0023, 0.8222, 0.1763], ["La", 0.9927, 0.2691, 0.4912], ["O", 0.7249, 0.4295, 0.1816], ["O", 0.2347, 0.9248, 0.7698], ["Ta", 0.3115, 0.2839, 0.5219], ["O", 0.3498, 0.9741, 0.184], ["O", 0.7305, 0.3569, 0.7242], ["Ta", 0.9483, 0.7131, 0.7029], ["O", 0.9823, 0.5483, 0.7596], ["O", 0.9655, 0.5811, 0.196], ["O", 0.7151, 0.1425, 0.4844], ["O", 0.8024, 0.7444, 0.7759], ["O", 0.2536, 0.4395, 0.9657], ["O", 0.6382, 0.9549, 0.101], ["La", 0.8772, 0.7174, 0.009], ["Ta", 0.6485, 0.8251, 0.7265], ["O", 0.0855, 0.1001, 0.2219], ["O", 0.0577, 0.2807, 0.0594], ["Ta", 0.1265, 0.5516, 0.8848], ["O", 0.0231, 0.051, 0.4397], ["O", 0.4115, 0.8793, 0.9706], ["O", 0.1942, 0.2704, 0.3819], ["Ta", 0.0967, 0.6775, 0.2699], ["Ta", 0.0966, 0.9444, 0.8376], ["Ta", 0.9975, 0.9752, 0.2843], ["O", 0.5523, 0.9255, 0.3511], ["O", 0.9815, 0.3378, 0.2774], ["O", 0.4913, 0.8853, 0.7208], ["O", 0.0795, 0.8287, 0.372], ["O", 0.8194, 0.3922, 0.4129], ["O", 0.8444, 0.9376, 0.9843], ["O", 0.092, 0.3628, 0.8423], ["Ta", 0.3994, 0.8568, 0.3193], ["La", 0.1675, 0.923, 0.5484], ["O", 0.1585, 0.3931, 0.577], ["Ta", 0.8598, 0.4677, 0.2734], ["O", 0.6229, 0.8028, 0.8946], ["O", 0.6839, 0.6724, 0.1038], ["Ta", 0.4799, 0.6031, 0.5285], ["O", 0.0138, 0.5433, 0.9868], ["O", 0.4318, 0.2488, 0.4354], ["O", 0.1257, 0.5939, 0.4142], ["O", 0.576, 0.1951, 0.6778], ["O", 0.3189, 0.1678, 0.9299], ["Ta", 0.7371, 0.6971, 0.4518], ["O", 0.0805, 0.1215, 0.8699], ["O", 0.7629, 0.873, 0.4332], ["O", 0.8428, 0.6482, 0.5725], ["Ta", 0.6228, 0.4894, 0.0297], ["Ta", 0.6967, 0.0309, 0.3548], ["Ta", 0.182, 0.2621, 0.9603], ["O", 0.6153, 0.7361, 0.5769], ["O", 0.4102, 0.6908, 0.3883], ["O", 0.0453, 0.7554, 0.8623], ["O", 0.8357, 0.0261, 0.2723], ["La", 0.3509, 0.5283, 0.1354], ["Ta", 0.1369, 0.2987, 0.223], ["O", 0.2653, 0.1294, 0.5944], ["La", 0.4641, 0.1526, 0.0945], ["O", 0.2197, 0.5776, 0.747], ["Ta", 0.7335, 0.0692, 0.9821], ["La", 0.8908, 0.3436, 0.8981], ["O", 0.2734, 0.2692, 0.1345], ["O", 0.5654, 0.4417, 0.555], ["Ta", 0.5615, 0.3889, 0.7209], ["La", 0.4143, 0.095, 0.7682], ["O", 0.3421, 0.4833, 0.5039], ["La", 0.3837, 0.7124, 0.8082], ["Ta", 0.7456, 0.1649, 0.6737], ["Ta", 0.57, 0.7947, 0.0495], ["O", 0.7832, 0.1362, 0.8356], ["O", 0.5146, 0.5808, 0.7111], ["O", 0.1595, 0.9289, 0.0033], ["O", 0.175, 0.4849, 0.2202], ["Ta", 0.2881, 0.8442, 0.0674], ["O", 0.7161, 0.9725, 0.6743], ["O", 0.3152, 0.9352, 0.4212], ["Ta", 0.1995, 0.5743, 0.5742], ["O", 0.7949, 0.2154, 0.0517], ["O", 0.4517, 0.7544, 0.1594], ["O", 0.8975, 0.2156, 0.6485], ["O", 0.8248, 0.6384, 0.3359], ["La", 0.6087, 0.3458, 0.3758], ["O", 0.513, 0.39, 0.1222], ["O", 0.9924, 0.9093, 0.7005], ["O", 0.6013, 0.5881, 0.4004], ["O", 0.5665, 0.3927, 0.887], ["O", 0.0821, 0.7065, 0.6043], ["O", 0.2492, 0.6802, 0.9792], ["O", 0.6146, 0.1557, 0.2629], ["O", 0.3994, 0.3257, 0.682], ["O", 0.5683, 0.1065, 0.932], ["O", 0.7684, 0.5051, 0.9646], ["O", 0.4968, 0.6083, 0.9834], ["O", 0.2402, 0.7466, 0.2102], ["O", 0.3331, 0.7001, 0.5921]]}, "run_times": ["r²SCAN and HSE06 on the channel's crystal in our DFT code (8 atoms): 26 s on 16 vCPUs (Intel Xeon).", "melt, quench and vibrations of the glass with PET-MAD, 6 runs (96 atoms): 793 to 2,011 s each on 4 vCPUs (AMD EPYC, Intel Xeon).", "r²SCAN relaxation of the glass in our DFT code, 6 runs (96 atoms): 142 to 574 s each on 16 vCPUs (AMD EPYC, Intel Xeon).", "levels of the glass in our DFT code, once with HSE06 and twice with dielectric-dependent PBE0, 6 runs (96 atoms): 222 to 411 s each on 16 vCPUs (AMD EPYC, Intel Xeon).", "melt and quench of the insulator on the channel with PET-MAD, 10 runs (213 atoms): 1,100 to 1,289 s each on 16 vCPUs (AMD EPYC).", "r²SCAN relaxation of the stack in our DFT code, 10 runs (213 atoms): 117 to 407 s each on 16 vCPUs (AMD EPYC, Intel Xeon)."]}